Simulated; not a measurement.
{"formula": "TiPtSi", "space_group": "Pnma", "property": "Raman spectrum", "method": {"name": "harmonic modes at Γ, from force constants by perturbation theory in r²SCAN", "program": "The DFT code, with our own scripts for the modes and their symmetries", "known_error": "In our tests on 8 metals, half of 23 measured Raman lines were met within 2.1%, but three were 13 to 15% off."}, "notes": ["Only a few kinds of bond are examined in naming a mode's motion, so it may also stretch others.", "The lines' areas aren't calculated.", "The k-points can move a metal's low modes far: in our tests a denser mesh raised one by half in one metal, and made a large imaginary one real in another.", "The values leave out spin–orbit coupling."], "caution": "Some of these results are doubtful; see the notes after them.", "structure": {"cell": {"a": 6.352, "b": 3.792, "c": 7.346}, "sites": [["Ti", "4c", 0.0267, 0.25, 0.1739], ["Pt", "4c", 0.1478, 0.25, 0.5657], ["Si", "4c", 0.258, 0.25, 0.8763]], "relaxed_in": "r²SCAN", "starting_structure": "a calculated one from the Materials Project"}, "values": {"lines_allowed_by_symmetry": 18, "strongest_line_cm-1": null, "strongest_line_percent_of_area": null, "strongest_line_efficiency_1e-9_per_cm_per_sr": null, "total_efficiency_1e-9_per_cm_per_sr": null, "lines": [{"frequency_cm-1": 104, "symmetry": "Ag", "kinetic_energy_and_motion": "Pt 95%"}, {"frequency_cm-1": 118, "symmetry": "B1g", "kinetic_energy_and_motion": "Pt 94%"}, {"frequency_cm-1": 120, "symmetry": "B2g", "kinetic_energy_and_motion": "Pt 99%"}, {"frequency_cm-1": 123, "symmetry": "B3g", "kinetic_energy_and_motion": "Pt 94%"}, {"frequency_cm-1": 137, "symmetry": "Ag", "kinetic_energy_and_motion": "Pt 93%"}, {"frequency_cm-1": 144, "symmetry": "B2g", "kinetic_energy_and_motion": "Pt 97%"}, {"frequency_cm-1": 175, "symmetry": "B1g", "kinetic_energy_and_motion": "Ti 88%"}, {"frequency_cm-1": 194, "symmetry": "Ag", "kinetic_energy_and_motion": "Ti 70%, Si 28%"}, {"frequency_cm-1": 206, "symmetry": "B3g", "kinetic_energy_and_motion": "Ti 97%"}, {"frequency_cm-1": 227, "symmetry": "B2g", "kinetic_energy_and_motion": "Ti 88%"}, {"frequency_cm-1": 243, "symmetry": "Ag", "kinetic_energy_and_motion": "Ti 93%"}, {"frequency_cm-1": 243, "symmetry": "B2g", "kinetic_energy_and_motion": "Ti 98%"}, {"frequency_cm-1": 328, "symmetry": "B2g", "kinetic_energy_and_motion": "Si 94%; stretches Pt–Si"}, {"frequency_cm-1": 349, "symmetry": "Ag", "kinetic_energy_and_motion": "Si 70%, Ti 29%"}, {"frequency_cm-1": 366, "symmetry": "B3g", "kinetic_energy_and_motion": "Si 93%; stretches Pt–Si"}, {"frequency_cm-1": 386, "symmetry": "B1g", "kinetic_energy_and_motion": "Si 84%; stretches Pt–Si"}, {"frequency_cm-1": 408, "symmetry": "Ag", "kinetic_energy_and_motion": "Si 91%; stretches Pt–Si"}, {"frequency_cm-1": 450, "symmetry": "B2g", "kinetic_energy_and_motion": "Si 90%; stretches Pt–Si"}], "optical_modes_by_where_symmetry_allows_them": {"Raman": "6Ag + 3B1g + 6B2g + 3B3g", "infrared": "5B1u + 2B2u + 5B3u", "neither Raman nor infrared": "3Au"}}, "ground_state": {"method": "r²SCAN", "program": "dft", "energy_above_hull_meV_per_atom": 0, "magnetic_order": "none"}, "notes_on_the_results": {"notes": ["In r²SCAN the crystal has no gap, so any laser would be in resonance.", "A separate calculation of its harmonic spectrum, by frozen waves, found no imaginary mode at its own wavevectors.", "The remaining notes are on the crystal's structure and ground state.", "The ground state's bands, in r²SCAN, touch or overlap only slightly, and that functional can close a real gap."]}, "run_times": {"this_property": ["r²SCAN DFPT Γ-point phonons with their ground state (12 atoms, 500 k-points): 18 min on 16 vCPUs (AMD EPYC)."]}}